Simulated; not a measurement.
{"material": "amorphous B₀.₆Al₀.₄O₁.₅ on Si", "family": "amorphous insulators on silicon, germanium and other cubic channels", "design": {"channel": "Si", "host": "B", "guest": "Al", "share": 0.4, "nitrogen": 0}, "what": "one cell of amorphous B₀.₆Al₀.₄O₁.₅", "formula": "Al20B30O75", "method": "Quenched from the melt with the learned potential PET-MAD, which also gave the vibrations, and relaxed with its cell in r²SCAN (our DFT code). The gap with vibrations is from one snapshot, so its difference from the gap at rest is noisy. A gap is at Γ. It passes over one filled level for every 20 anions, and up to as many empty ones that are spread over fewer than ten atoms. The optical permittivity is from r²SCAN in VASP.", "check_against_measurements": {"summary": "This method failed its check, against internal photoemission from one group on 12 channels and photoemission from seven groups on silicon. Between channels, a change in the insulator's conduction edge over the channel's valence edge was 0.68 eV off (root mean square), where 0.5 was allowed and predicting no change gives 0.70. A change of insulator was 0.69 eV off for electrons, against 0.64, and 0.87 for holes, against 0.92. Without silica, both were about twice as far off as predicting no change. Against internal photoemission, the conduction edges of insulators other than silica lay 0.5 eV too low on silicon, on average, and 0.5 eV too high on germanium. Barriers for holes were 0.7 eV too high on average, and Al₂O₃'s and HfO₂'s on silicon 0.9 to 2.3 eV too high. Nine of the alloy channels weren't compared, SiGe among them. The channel's gap, which the barrier for electrons subtracts, is unchecked, as are the density, the permittivity and the bonds.", "properties": {}}, "caveats": ["By our own rule, a cell is partly crystallised if its cations' strongest Bragg peak is over half a perfect crystal's. Glassy ones have 0.15 to 0.4 of it, and some lie between.", "The hybrid's gaps of these glasses can miss those of real films by about 2 eV either way. Silica's is 9.9 eV against a measured 8.9 (Afanas'ev and Stesmans, 2000)."], "quench_ps": 13.8, "partly_crystallised": false, "density_g_cm3": 1.984, "optical_permittivity_zz": 2.187, "gap_ev": {"r2scan": 4.998, "hse06": 6.101, "dielectric_dependent_pbe0": 8.926, "dielectric_dependent_pbe0_with_vibrations": 8.246}, "cations": {"Al": {"anions_around": 4.3, "median_bond_angstrom": 1.786}, "B": {"anions_around": 2.967, "median_bond_angstrom": 1.366}}, "largest_force_left_ev_angstrom": 0.043, "structure_from_learned_potential": {"lattice_angstrom": [[12.007, 0.0, 0.0], [0.0, 12.007, 0.0], [0.0, 0.0, 12.007]], "sites_fractional": [["O", 0.0981, 0.7513, 0.6171], ["O", 0.9273, 0.3296, 0.4323], ["O", 0.0425, 0.8153, 0.7993], ["O", 0.5628, 0.254, 0.9451], ["B", 0.9613, 0.4405, 0.6544], ["B", 0.3479, 0.133, 0.2047], ["Al", 0.7408, 0.959, 0.9595], ["B", 0.9445, 0.7011, 0.3979], ["O", 0.2391, 0.1794, 0.2054], ["O", 0.6054, 0.0093, 0.2227], ["B", 0.1137, 0.8063, 0.7191], ["B", 0.6456, 0.2848, 0.5822], ["B", 0.1152, 0.9217, 0.2324], ["O", 0.6887, 0.8524, 0.4834], ["O", 0.24, 0.3097, 0.6805], ["O", 0.1982, 0.4336, 0.0854], ["O", 0.1597, 0.1143, 0.3857], ["Al", 0.9807, 0.4764, 0.4136], ["B", 0.7242, 0.5533, 0.3368], ["Al", 0.2284, 0.8358, 0.564], ["O", 0.5301, 0.2091, 0.3676], ["B", 0.7003, 0.9573, 0.1992], ["Al", 0.6253, 0.7319, 0.8809], ["Al", 0.3563, 0.5684, 0.3215], ["O", 0.7743, 0.9249, 0.2897], ["Al", 0.762, 0.7981, 0.3791], ["B", 0.6676, 0.1878, 0.9628], ["Al", 0.8332, 0.244, 0.1416], ["O", 0.2233, 0.6213, 0.3254], ["O", 0.0418, 0.4412, 0.2857], ["O", 0.6853, 0.3069, 0.688], ["O", 0.5587, 0.2127, 0.5706], ["O", 0.3771, 0.3811, 0.0388], ["Al", 0.1242, 0.3002, 0.7645], ["O", 0.9572, 0.1451, 0.577], ["B", 0.9555, 0.1813, 0.6918], ["O", 0.6098, 0.9807, 0.6808], ["O", 0.69, 0.6807, 0.0018], ["Al", 0.4836, 0.2926, 0.0769], ["B", 0.7997, 0.315, 0.6924], ["O", 0.6665, 0.0843, 0.9154], ["O", 0.5831, 0.3552, 0.1553], ["O", 0.2743, 0.0808, 0.8248], ["B", 0.545, 0.1635, 0.4688], ["B", 0.8259, 0.674, 0.7979], ["B", 0.7985, 0.6942, 0.0122], ["B", 0.2234, 0.3124, 0.5693], ["O", 0.9312, 0.0862, 0.4046], ["B", 0.1851, 0.3795, 0.9936], ["O", 0.4588, 0.3189, 0.7818], ["O", 0.8567, 0.7059, 0.1058], ["O", 0.9082, 0.6432, 0.7286], ["O", 0.7779, 0.0589, 0.5356], ["O", 0.8987, 0.7198, 0.4982], ["O", 0.0855, 0.7052, 0.2102], ["O", 0.3745, 0.0557, 0.281], ["O", 0.6852, 0.6629, 0.3489], ["O", 0.7376, 0.9303, 0.0989], ["B", 0.5589, 0.66, 0.3861], ["O", 0.8235, 0.5088, 0.3767], ["B", 0.656, 0.3832, 0.2302], ["Al", 0.6553, 0.9741, 0.548], ["B", 0.4477, 0.6241, 0.7812], ["O", 0.955, 0.3258, 0.1464], ["O", 0.4172, 0.9538, 0.8254], ["O", 0.3756, 0.5302, 0.4687], ["O", 0.0347, 0.8259, 0.0353], ["Al", 0.976, 0.66, 0.6067], ["O", 0.1668, 0.9233, 0.3324], ["O", 0.6485, 0.48, 0.2936], ["O", 0.3243, 0.7594, 0.5004], ["O", 0.0487, 0.1777, 0.7492], ["O", 0.4901, 0.6985, 0.8527], ["O", 0.4603, 0.5104, 0.8069], ["B", 0.1816, 0.0013, 0.413], ["O", 0.8635, 0.115, 0.186], ["O", 0.9984, 0.92, 0.2294], ["O", 0.4802, 0.6469, 0.3089], ["B", 0.3162, 0.4309, 0.1194], ["Al", 0.9646, 0.7743, 0.1704], ["O", 0.3494, 0.4686, 0.2167], ["O", 0.8927, 0.7515, 0.3119], ["Al", 0.2669, 0.931, 0.8359], ["O", 0.6339, 0.8799, 0.8929], ["O", 0.2182, 0.859, 0.7161], ["O", 0.4237, 0.1735, 0.1308], ["O", 0.4449, 0.435, 0.6234], ["B", 0.5004, 0.2409, 0.8441], ["Al", 0.0278, 0.2148, 0.4456], ["Al", 0.9543, 0.8301, 0.9102], ["O", 0.1239, 0.2905, 0.5212], ["B", 0.4523, 0.4244, 0.7366], ["Al", 0.8929, 0.0154, 0.2776], ["Al", 0.5698, 0.9861, 0.8131], ["Al", 0.4145, 0.6596, 0.548], ["O", 0.0341, 0.6278, 0.3869], ["O", 0.8568, 0.2241, 0.7294], ["O", 0.0355, 0.4105, 0.7292], ["B", 0.3772, 0.4336, 0.5318], ["Al", 0.7906, 0.3574, 0.3932], ["O", 0.6972, 0.3261, 0.4916], ["O", 0.8691, 0.9411, 0.9046], ["B", 0.0221, 0.345, 0.2329], ["O", 0.1613, 0.3296, 0.9062], ["O", 0.1997, 0.9705, 0.5177], ["O", 0.0712, 0.2458, 0.2905], ["O", 0.9917, 0.5145, 0.5632], ["O", 0.7451, 0.2347, 0.0248], ["Al", 0.515, 0.0707, 0.3129], ["B", 0.3833, 0.0661, 0.8206], ["O", 0.55, 0.6656, 0.4953], ["O", 0.4789, 0.1301, 0.8188], ["O", 0.1763, 0.9187, 0.1383], ["B", 0.1222, 0.6495, 0.2981], ["O", 0.2071, 0.8779, 0.9509], ["O", 0.8677, 0.7046, 0.9101], ["B", 0.8777, 0.089, 0.5096], ["B", 0.1642, 0.1782, 0.2873], ["B", 0.1409, 0.8736, 0.0392], ["O", 0.7526, 0.3192, 0.2526], ["O", 0.3919, 0.6526, 0.6884], ["O", 0.5509, 0.0455, 0.4612], ["O", 0.8513, 0.4087, 0.6533], ["O", 0.7188, 0.6839, 0.7777], ["O", 0.3093, 0.3493, 0.5004]]}, "structure_after_r2scan": {"lattice_angstrom": [[11.978, -0.086, 0.036], [-0.086, 11.976, -0.137], [0.036, -0.137, 12.044]], "sites_fractional": [["O", 0.0915, 0.7612, 0.6078], ["O", 0.9279, 0.3298, 0.4289], ["O", 0.0354, 0.8287, 0.7905], ["O", 0.5652, 0.2514, 0.9467], ["B", 0.9559, 0.4583, 0.6481], ["B", 0.3547, 0.1253, 0.2101], ["Al", 0.735, 0.9493, 0.9748], ["B", 0.9486, 0.6998, 0.3786], ["O", 0.2484, 0.1778, 0.2115], ["O", 0.5936, 0.9614, 0.2412], ["B", 0.1084, 0.8149, 0.712], ["B", 0.6414, 0.2918, 0.5768], ["B", 0.1121, 0.922, 0.2247], ["O", 0.7039, 0.8513, 0.5015], ["O", 0.2352, 0.3396, 0.6814], ["O", 0.2123, 0.4615, 0.0853], ["O", 0.1647, 0.1178, 0.3901], ["Al", 0.9821, 0.4771, 0.4079], ["B", 0.7277, 0.5536, 0.3374], ["Al", 0.2289, 0.8365, 0.56], ["O", 0.5435, 0.1859, 0.3653], ["B", 0.6971, 0.9323, 0.2143], ["Al", 0.6147, 0.7231, 0.8872], ["Al", 0.3618, 0.5694, 0.3264], ["O", 0.7775, 0.9171, 0.3026], ["Al", 0.7743, 0.7937, 0.3954], ["B", 0.6664, 0.1827, 0.9681], ["Al", 0.8345, 0.2389, 0.1426], ["O", 0.2297, 0.6239, 0.3184], ["O", 0.0469, 0.4376, 0.2832], ["O", 0.681, 0.3183, 0.6819], ["O", 0.5593, 0.2118, 0.5678], ["O", 0.376, 0.368, 0.0472], ["Al", 0.1171, 0.3339, 0.7642], ["O", 0.959, 0.1519, 0.5774], ["B", 0.9542, 0.1992, 0.6885], ["O", 0.6233, 0.9836, 0.6934], ["O", 0.6895, 0.6697, 0.9986], ["Al", 0.4844, 0.2833, 0.0824], ["B", 0.7953, 0.3277, 0.6851], ["O", 0.6601, 0.0742, 0.9298], ["O", 0.5858, 0.3502, 0.1557], ["O", 0.2775, 0.0726, 0.8254], ["B", 0.5503, 0.1519, 0.4704], ["B", 0.8095, 0.6801, 0.7846], ["B", 0.7991, 0.6841, 0.0005], ["B", 0.2214, 0.3257, 0.5701], ["O", 0.9347, 0.0841, 0.4059], ["B", 0.1888, 0.4117, 0.9925], ["O", 0.4615, 0.3166, 0.7852], ["O", 0.8664, 0.6897, 0.0878], ["O", 0.8873, 0.662, 0.7058], ["O", 0.776, 0.0699, 0.5343], ["O", 0.8996, 0.7295, 0.478], ["O", 0.0915, 0.7043, 0.2014], ["O", 0.3738, 0.0468, 0.2856], ["O", 0.6909, 0.6621, 0.3598], ["O", 0.7375, 0.9155, 0.112], ["B", 0.5648, 0.662, 0.3954], ["O", 0.8266, 0.5084, 0.3754], ["B", 0.66, 0.383, 0.2278], ["Al", 0.6617, 0.9741, 0.5586], ["B", 0.4306, 0.6179, 0.7908], ["O", 0.9612, 0.3151, 0.146], ["O", 0.4218, 0.9478, 0.8243], ["O", 0.3795, 0.5312, 0.4739], ["O", 0.0363, 0.819, 0.0255], ["Al", 0.9681, 0.6728, 0.5928], ["O", 0.1612, 0.9291, 0.3253], ["O", 0.6525, 0.4838, 0.2868], ["O", 0.3287, 0.7589, 0.5041], ["O", 0.0462, 0.2071, 0.7478], ["O", 0.4782, 0.6837, 0.8697], ["O", 0.4189, 0.5033, 0.8133], ["B", 0.1821, 0.003, 0.4098], ["O", 0.8536, 0.1116, 0.1938], ["O", 0.9955, 0.9172, 0.2207], ["O", 0.4873, 0.6478, 0.3173], ["B", 0.3246, 0.4322, 0.125], ["Al", 0.9672, 0.7655, 0.1583], ["O", 0.3597, 0.4644, 0.2242], ["O", 0.8931, 0.7409, 0.2936], ["Al", 0.2724, 0.9229, 0.8345], ["O", 0.6285, 0.8712, 0.9028], ["O", 0.2174, 0.8597, 0.7115], ["O", 0.4318, 0.1603, 0.1348], ["O", 0.4464, 0.4327, 0.6273], ["B", 0.5016, 0.2387, 0.8463], ["Al", 0.0304, 0.2176, 0.4457], ["Al", 0.9499, 0.8298, 0.9052], ["O", 0.1214, 0.301, 0.523], ["B", 0.4371, 0.4188, 0.7403], ["Al", 0.8917, 0.0112, 0.2781], ["Al", 0.5744, 0.9803, 0.8224], ["Al", 0.4178, 0.6623, 0.5548], ["O", 0.0388, 0.6294, 0.3769], ["O", 0.8527, 0.2389, 0.7222], ["O", 0.0278, 0.4405, 0.728], ["B", 0.3805, 0.4343, 0.535], ["Al", 0.7912, 0.3567, 0.3922], ["O", 0.6903, 0.3344, 0.4858], ["O", 0.8636, 0.9385, 0.9175], ["B", 0.0272, 0.3383, 0.2324], ["O", 0.1556, 0.3667, 0.9047], ["O", 0.2017, 0.9683, 0.5117], ["O", 0.0768, 0.2432, 0.2911], ["O", 0.9881, 0.5266, 0.5546], ["O", 0.7476, 0.2307, 0.0258], ["Al", 0.5132, 0.0437, 0.3247], ["B", 0.3868, 0.0604, 0.82], ["O", 0.5543, 0.6701, 0.5044], ["O", 0.4803, 0.1276, 0.8196], ["O", 0.1755, 0.9164, 0.1315], ["B", 0.1291, 0.6504, 0.2886], ["O", 0.2135, 0.865, 0.9465], ["O", 0.8595, 0.7051, 0.8943], ["B", 0.8786, 0.094, 0.5093], ["B", 0.1711, 0.178, 0.2913], ["B", 0.1434, 0.8666, 0.0325], ["O", 0.7558, 0.3202, 0.251], ["O", 0.393, 0.6561, 0.694], ["O", 0.5487, 0.0325, 0.474], ["O", 0.8475, 0.4204, 0.6439], ["O", 0.7001, 0.6793, 0.775], ["O", 0.3115, 0.3494, 0.5004]]}, "run_times": ["r²SCAN and HSE06 on the channel's crystal in our DFT code (8 atoms): 26 s on 16 vCPUs (Intel Xeon).", "melt, quench and vibrations of the glass with PET-MAD, 6 runs (125 atoms): 2,730 to 4,845 s each on 4 vCPUs (AMD EPYC).", "r²SCAN relaxation of the glass in our DFT code, 6 runs (125 atoms): 120 to 436 s each on 16 vCPUs (AMD EPYC, Intel Xeon).", "levels of the glass in our DFT code, once with HSE06 and twice with dielectric-dependent PBE0, 6 runs (125 atoms): 251 to 324 s each on 16 vCPUs (AMD EPYC, Intel Xeon).", "melt and quench of the insulator on the channel with PET-MAD, 10 runs (249 atoms): 759 to 1,491 s each on 16 vCPUs (AMD EPYC, Intel Xeon).", "r²SCAN relaxation of the stack in our DFT code, 10 runs (249 atoms): 103 to 254 s each on 16 vCPUs (AMD EPYC, Intel Xeon)."]}